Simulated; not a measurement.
{"formula": "MgHgS2", "space_group": "R3m", "property": "spin–orbit splittings at the band edges", "method": {"name": "r²SCAN with spin–orbit coupling", "program": "dft", "known_error": "In our tests on 11 semiconductors with no atom heavier than tellurium, r²SCAN's split-off energies were typically 5% under the measured ones (in Carrier and Wei, arXiv:cond-mat/0403409), while its gaps are usually too narrow, and its spin splittings have had only one test against measurement (Sakano et al., arXiv:1205.3005)."}, "notes": ["The bands, and so the gap, were made self-consistent with spin–orbit coupling, with no atom moved.", "Coordinates of k are in the reciprocal axes of the conventional cell."], "caution": "The crystal's structure or ground state is in some doubt; see the notes after the results.", "values": {"r²SCAN_gap_without_the_coupling_eV": 1.13, "r²SCAN_gap_with_the_coupling_eV": 1.1, "valence_top_at": "near k = (0.01, 0, 0.01)", "conduction_bottom_at": "Γ", "valence_spin_splitting_meV": 7, "valence_spin_splitting_coefficient_α_eV_Å": 0.31, "conduction_spin_splitting_meV": 0, "conduction_spin_splitting_coefficient_α_eV_Å": 0.14}, "structure": {"cell": {"a": 4.107, "c": 19.958}, "sites": [["Mg", "3a", 0, 0, 0], ["Hg", "3a", 0, 0, 0.4967], ["S", "3a", 0, 0, 0.3685], ["S", "3a", 0, 0, 0.8772]], "relaxed_in": "r²SCAN", "starting_structure": "a calculated one from the Alexandria database"}, "ground_state": {"method": "r²SCAN", "program": "dft", "energy_above_hull_meV_per_atom": 40, "magnetic_order": "none"}, "notes_on_the_results": {"notes": ["Without the coupling, neither edge is a threefold level that lies clear of the other bands, so no split-off energy is given.", "Spins at the valence edge: the band's two branches lie 6.9 meV apart. The edge lies 0.012 Å⁻¹ from Γ, where time reversal makes them meet, and 1.8 meV higher than the band there. Near Γ they part by 2αk, with a linear coefficient α of 0.31 eV Å across [0 0 1] and next to nothing along it. The two branches carry next to no spin.", "Spins at the conduction edge: the band's two branches lie within 1 meV of each other. Near Γ they part by 2αk, with a linear coefficient α of 0.14 eV Å across [0 0 1] and next to nothing along it. The spins circle round the point at right angles to k, in Rashba's pattern. Their component along any one axis makes up at most 50% of their squared length, with each direction of k weighted by its splitting squared. By the same measure, Rashba's pattern makes up 100%.", "The remaining notes are on the crystal's structure and ground state.", "Another structure of this formula, one from Alexandria in space group Pna2_1, lies 5 meV per atom below the crystal.", "Without spin–orbit coupling, a narrow gap in r²SCAN of a compound of Sb, Te, Hg or Tl can be too wide as well as too narrow."]}, "run_times": {"this_property": ["r²SCAN+SOC single point with band energies (4 atoms, 108 k-points, with a search for the band edges over many further k-points): 7 s on 16 vCPUs (AMD EPYC)."]}}